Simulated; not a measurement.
{"property": "adsorption energy", "adsorbate": "SiH3(NSi2H6)", "adsorbate_name": "trisilylamine", "adsorbate_formula": "H9NSi3", "surface": "bare Al(111)", "series": ["Adsorption of the monoaminosilanes on bare Al(111), changing the amino group", "Adsorption of SiH3(NSi2H6) on the close-packed faces of bare metals, changing the metal"], "definition": "The energy of the slab with one adsorbate, less those of the relaxed clean slab and the free adsorbate, so that a negative one means binding. It has no zero-point, thermal or spin–orbit term.", "method": "Plane-wave PAW DFT, with a dipole correction and Gaussian smearing of 0.2 eV, extrapolated to none. r²SCAN+rVV10 relaxed the slabs at a cutoff of 570 eV with a shifted 2×2 mesh, and their energies are single points with a Γ-centred 3×3 mesh. rev-vdW-DF2 and vdW-DF2 each relaxed the lowest structure and its references again, with no search of its own (so a looser form may be lower in it) and with the slab scaled to its own lattice, at 510 eV (570 for vdW-DF2). The free adsorbate is in a box, at Γ with 0.01 eV of smearing, relaxed from a conformer that the learned potential OrbMol chose. The DFT code's cutoffs are the middle of a smooth edge, and its single points have its search for lower electronic states. The slab's runs have no spin.", "slab": "The slab was cut from the bulk crystal, with 4 atomic layers. The lowest 2 are held at the bulk's places. Its cell has 64 Al, and one adsorbate on one side, which is 0.91 per nm².", "search": "The learned potential PET-MAD with D3 and another learned potential proposed poses from 240 starts and 48 further moves. DFT took a few steps in 10 trials, and went on to relax 4. The search was for the whole molecule, and didn't look for its reactions, whose products may lie much lower. Starts were put in contact, so a barrier may lie between the gas and a structure here.", "known_errors": "Against 16 measured energies of NH₃ and small organic molecules on Cu, Ag, Au and Pt, r²SCAN+rVV10 failed our check. It missed them by 0.22 eV on average (31% of their mean), always binding too strongly, and changes between like cases by 0.22 eV (42%). The other methods' errors in the energies were 11% in rev-vdW-DF2, 34% in vdW-DF2 and 55% in RPBE (4 cases). None of those adsorbates had Si. Against the RPA on its own structures, on Cu, Ru, Mo and TiN, r²SCAN+rVV10 bound molecules more strongly by 0.42 eV on average (44%, in 38 cases), and atoms and radicals by 0.45 eV (12%, in 17). rev-vdW-DF2 did so by 21% and 13%. In 70 random cases, two searches that were at least as thorough as this one differed by over 0.05 eV in five (by up to 1.2 eV, or about 50%), and in a sixth only one of them found a minimum with the molecule whole. So a lower structure is missed in a few per cent or more. In 25 cases, 1.3 to 2 times the area moved the energy by 0.02 eV on average (1%), and 0.19 at most. On ten metallic faces two more held layers moved CO's and O's energies by 0.06 eV on average (2%), and by 0.13 at most.", "adsorption_energy_eV": {"r²SCAN+rVV10": -0.49, "rev-vdW-DF2": -0.55, "vdW-DF2": -0.47}, "agreement": "The 3 functionals agree on the sign. They span 0.08 eV, or 16% of r²SCAN+rVV10's value.", "in_r²SCAN+rVV10": {"geometry": {"about": "A bond here is a distance within 0.4 Å of the sum of two covalent radii, or 0.3 Å with H.", "binding": "No atom of it is within bonding distance of the surface, and it has no ordinary hydrogen bond.", "pair_that_comes_nearest_to_a_bond_ang": {"adsorbate H to surface Al": 2.96}, "height_of_its_lowest_N_over_the_outermost_Al_ang": 3.65, "largest_move_in_the_slab_but_for_H_ang": {"Al": 0.03}, "shortest_distance_to_its_periodic_images_ang": 6.18}, "parts_of_the_energy_eV": {"straining_the_slab": -0.01, "straining_the_adsorbate": 0.04, "between_its_periodic_images_without_the_slab": 0.0, "joining_the_two_in_those_shapes": -0.52}, "rVV10's_term_within_the_whole_eV": -0.33, "bader_charges_e": {"warning": "Some basins in these runs were ill defined or lay off the nuclei, so these charges are less sure than usual.", "net_on_the_adsorbate's_atoms": -0.09}, "dipole_of_the_free_adsorbate_debye": 0.01, "work_function_clean_and_covered_eV": [4.17, 3.98], "other_relaxed_structures": [{"binding": "It is split into H8NSi3 (bonded to the surface's Al) and H (bonded to the surface's Al). Within the adsorbate 1 Si–H bond opened.", "energy_from_the_same_zero_eV": -0.2}], "structure": {"about": "In Å, from the slab's nearest atom, with z along the outward normal.", "cell_ang": [[11.281, 0.0, 0.0], [-5.641, 9.77, 0.0], [0.0, 0.0, 28.0]], "adsorbate": ["Si 1.19 -0.74 3.81", "H 2.45 -0.07 3.39", "H 0.89 -0.34 5.21", "H 0.07 -0.30 2.94", "Si 0.05 -3.51 3.80", "N 1.42 -2.46 3.66", "Si 3.02 -3.12 3.81", "H -1.16 -2.76 3.38", "H 0.23 -4.71 2.94", "H -0.14 -3.98 5.20", "H 3.52 -3.05 5.21", "H 2.97 -4.54 3.39", "H 3.97 -2.36 2.95"], "nearest_atoms_of_the_slab": ["Al 0.00 0.00 0.00", "Al 4.23 -2.44 0.00", "Al 0.00 -4.89 -0.01", "Al -1.41 -2.44 0.01", "Al 2.82 -4.89 0.01", "Al 2.82 0.00 0.00", "Al 1.41 -2.44 0.00", "Al 1.41 -7.33 0.02", "Al -2.82 0.00 0.03", "Al 5.64 0.00 0.02"]}}, "as_the_other_functionals_relaxed_it": {"rev-vdW-DF2": {"lattice_longer_by_percent": 1.3, "distance_from_its_H_to_Al_ang": 3.06}, "vdW-DF2": {"lattice_longer_by_percent": 2.6, "distance_from_its_H_to_Al_ang": 3.19}}, "orbital_levels_from_the_vacuum_eV": {"about": "An empty level within 1.2 eV of the vacuum is left out.", "r²SCAN+rVV10": {"free_adsorbate": {"highest_filled": -6.68}}}, "runs_below": "They are those on the slab with its adsorbate, and any that ran out of memory. The references' had like inputs, and are left out with their warnings. The first steps were stopped after six on purpose, which the DFT code can call a failure.", "run_times": ["relaxations with a learned potential, and not DFT (77 atoms): 30 s on one shared H100.", "search for poses with the learned potential PET-MAD-S 1.6.0 and D3 (77 atoms): 809 s on 16 vCPUs (Intel Xeon).", "r²SCAN+rVV10 first steps from several poses in the DFT code, 3 runs (77 atoms): 195 to 337 s each on 8 vCPUs (AMD EPYC, Intel Xeon).", "r²SCAN+rVV10 relaxation, 4 runs (77 atoms): 29 to 119 s each on 8 vCPUs (AMD EPYC).", "r²SCAN+rVV10 single point, 3 runs (77 atoms): 81 to 207 s each on 8 vCPUs (Intel Xeon).", "rev-vdW-DF2 relaxation (77 atoms): 226 s on 8 vCPUs (Intel Xeon).", "rev-vdW-DF2 single point (77 atoms): 32 s on 8 vCPUs (AMD EPYC).", "vdW-DF2 relaxation (77 atoms): 257 s on 8 vCPUs (AMD EPYC).", "vdW-DF2 single point (77 atoms): 185 s on 8 vCPUs (Intel Xeon)."]}